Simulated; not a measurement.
{"formula": "MgTiAu6", "space_group": "C2/m", "property": "magnetic ground state among collinear orders", "method": {"name": "r²SCAN", "program": "dft", "known_error": "On metals with no moment on V to Ni or in an f shell in our tests, it told rightly whether a magnet has a net moment or is an antiferromagnet in 4 of 7, gave moments to 7 of 18 that have no magnetic order, and made weak magnets' moments several times too large. Its competing phases and elements may have used any of our builds. Put on one zero, their energies agreed within 0.13 meV per atom in nine of ten, but about one magnetic run in fifty ended in another state."}, "notes": ["The moments are spins alone, and a site's is that within a sphere whose radius is about 0.4 of its atom's shortest bond.", "The values with spin–orbit coupling rest on a further run, with no atom moved and the spins started along c. All the others leave it out."], "caution": "Some of these results are doubtful; see the notes after them.", "structure": {"cell": {"a": 9.068, "b": 4.108, "c": 8.23, "beta": 116.85}, "sites": [["Mg", "2a", 0, 0, 0], ["Ti", "2c", 0, 0, 0.5], ["Au", "4i", 0.2494, 0, 0.8712], ["Au", "4i", 0.251, 0, 0.3795], ["Au", "4i", 0.4969, 0, 0.2526]], "relaxed_in": "r²SCAN", "starting_structure": "a calculated one from the Alexandria database"}, "values": {"magnetic_order": "antiferromagnetic", "kind_of_order_is_decided_in_this_method": false, "net_moment_μB_per_formula_unit": 0.0, "site_moments_μB": {"Ti": [0.39, -0.39]}, "with_spin_orbit": {"sizes_of_spin_moments_μB": {"Ti": 0.25}}, "without_it_on_the_same_k_points": {"sizes_of_spin_moments_μB": {"Ti": 0.45}}, "list_of_orders": [{"order": "the ground state's order (spins opposed in all of the Ti–Ti pairs at 4.11 Å)", "energy_meV_per_magnetic_atom": -3.6}, {"order": "no moments", "energy_meV_per_magnetic_atom": 0}]}, "ground_state": {"method": "r²SCAN", "program": "dft", "energy_above_hull_meV_per_atom": 33}, "notes_on_the_results": {"notes": ["By their coarse meshes of k-points, the list's energies can be several meV off.", "The magnetic order is undecided, since the lowest states are too close to rank with confidence. The values are for one of them. Spins are opposed in all of the Ti–Ti pairs at 4.11 Å and in half at 4.98 Å. The spins form alternating (1 1 −1) layers, 3.6 Å apart. Only some starts reach its moments, and DFT often gives such a metal moments that the real one lacks, so this one's may not be real.", "This is the lowest state found from eight collinear starts. The list's distances and energies, per Ti, are from rougher runs with fewer k-points, on the structure relaxed from parallel spins. With the full k-points, and relaxed only where that promised a gain, this state lies 1.6 meV per Ti below the state without moments. Relaxing this order promised next to no gain, so its structure is the one to which the parallel start relaxed."]}}